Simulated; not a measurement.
{"formula": "Tl3VS4", "space_group": "I-43m", "property": "relaxed structure and formation energy", "method": {"name": "r²SCAN+rVV10", "program": "our DFT code", "known_error": "On compounds with a large volume per atom in our tests, it missed measured formation enthalpies by 0.06 eV per atom and volumes by 1.7% on average. Its competing phases and elements may have used any of our builds. Put on one zero, their energies agreed within 0.13 meV per atom in nine of ten, but about one magnetic run in fifty ended in another state."}, "notes": ["A learned potential took the relaxation's first steps, and DFT finished it. No distortion of lower symmetry was looked for, except any that an order of spins or orbitals brings, so the crystal may be unstable against one.", "The values with spin–orbit coupling rest on a further run, with no atom moved. All the others leave it out. In our tests on six compounds, our DFT code and VASP differed by 0.01 eV per atom on average in the coupling's effect on the formation energy.", "The hull is built from a list of measured and predicted phases of these elements, in the same method. Most of those were relaxed by a learned potential and then loosely by DFT, which in a few left the potential's cell as it was.", "In our tests the cohesive energies of 22 transition metals missed by 0.4 eV per atom on average, and a compound carries its elements' errors in proportion.", "Without spin–orbit coupling, which lowers free atoms of Tl, Pb, Bi and Po, the cohesive energy is too high.", "The formation energy is relative to hcp Tl, bcc V and orthorhombic S₈.", "Our list of phases has no other structure of this formula, so none was compared.", "The gap in r²SCAN+rVV10 is typically 20 to 30% too narrow, by our tests."], "values": {"formation_energy_eV_per_atom": -0.722, "energy_above_hull_meV_per_atom": 0, "cohesive_energy_eV_per_atom": 3.76, "band_gap_eV": 2.11, "gap_is_direct": true, "least_direct_gap_eV": 2.11, "density_g_per_cm3": 6.23, "volume_Å3_per_atom": 26.4, "magnetic_order": "none", "formation_energy_with_spin_orbit_eV_per_atom": -0.667, "band_gap_with_spin_orbit_eV": 2.09, "least_direct_gap_with_spin_orbit_eV": 2.09, "dimensions_of_bonding": 3, "is_polar": false, "nearest_neighbours_Å": {"V–S": 2.15, "Tl–S": 3.06}, "neighbours": {"Tl": "4 S at 3.06 Å, 4 Tl at 3.75 Å and 2 V at 3.75 Å", "V": "4 S at 2.15 Å [VS₄ tetrahedron]", "S": "1 V at 2.15 Å and 3 Tl at 3.06 Å"}, "lowest_mixture_of_other_formulas": [{"formula": "Tl4S3", "space_group": "P2_1/c", "share_of_atoms": 0.618, "formation_energy_eV_per_atom": -0.371, "structure_is_from": "the Materials Project"}, {"formula": "TlV5S8", "space_group": "C2", "share_of_atoms": 0.309, "formation_energy_eV_per_atom": -1.176, "structure_is_from": "the Materials Project"}, {"formula": "VS4", "space_group": "C2/c", "share_of_atoms": 0.073, "formation_energy_eV_per_atom": -0.661, "structure_is_from": "the Materials Project"}], "energy_above_that_mixture_meV_per_atom": -82}, "measured": ["Measured at an unlisted temperature: a = 7.504 Å (Comptes Rendus Hebdomadaires des Seances de l'Academie des Sciences, Serie C, Sciences Chimiques 287, 47, 1978; COD 1530958). The relaxed volume is the same. In the measured cell, the relaxed fractional coordinates put every atom within 0.02 Å of its measured place.", "Measured: band gap 1.76 eV (cubic, photoconductivity).", "Measured: density 6.24 g/cm³ (cubic).", "Measured: density 6.22 g/cm³ (cubic, single crystal, 298 K).", "Measured: optical gap 1.8 eV (optical transmittance edge).", "Measured: volume 26.41 Å³/atom (diffraction)."], "structure": {"cell": {"a": 7.503}, "sites": [["Tl", "6b", 0, 0.5, 0.5], ["V", "2a", 0, 0, 0], ["S", "8c", 0.1657, 0.1657, 0.1657]], "relaxed_in": "r²SCAN+rVV10", "before_relaxation": {"source": "a measured one from the Crystallography Open Database", "space_group": "I-43m", "cell": {"a": 7.504}, "sites": [["Tl", "6b", 0, 0.5, 0.5], ["V", "2a", 0, 0, 0], ["S", "8c", 0.167, 0.167, 0.167]]}}, "notes_on_the_results": {"notes": ["Through its 4 S, Tl shares edges with 2 V, and corners with 8 Tl (Tl–S–Tl 120°). Through its 4 S, V shares edges with 6 Tl.", "The relaxed crystal is itself among the listed phases, one from the Materials Project, and the Materials Project or the COD lists a sample in its space group.", "No moments survive from a start with parallel spins.", "The band gap is direct, at N."]}, "run_times": {"relaxation_and_ground_state": ["Our DFT code, r²SCAN+rVV10 single point, 2 runs (8 atoms): 4 s (3×3×3 k-mesh) and 10 s (4×4×4 k-mesh, spin-polarised) on 4 vCPUs (AMD EPYC).", "Our DFT code, r²SCAN+rVV10 relaxation, 2 runs (8 atoms): 8 s (4×4×4 k-mesh, 5 steps) and 9 s (6×6×6 k-mesh, 3 steps) on 4 vCPUs (AMD EPYC).", "Our DFT code, r²SCAN+rVV10 single point with band energies, 2 runs (8 atoms, 4×4×4 k-mesh): 6 s (bands at 16 k-points) and 8 s (bands at 32 k-points) on 4 vCPUs (AMD EPYC).", "Our DFT code, r²SCAN+rVV10+SOC single point with band energies (8 atoms, 3×3×3 k-mesh, bands at 7 k-points): 8 s on 4 vCPUs (AMD EPYC).", "Together these used 3.5 vCPU-minutes."]}}